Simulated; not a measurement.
{"material": "amorphous Si₉₅B₅ oxide", "nominal_atomic_percent": {"B": 1.68, "O": 66.39, "Si": 31.93}, "how_its_cells_were_made": "The learned potential PET-MAD-S 1.6 cooled 6 melts of about 101 atoms (starting temperature 4400 to 4500 K) at 97 to 120 K/ps, with its pressure corrected to DFT's, to 45% of their starting temperature, and then to 300 K in a few ps. VASP, in r²SCAN+rVV10 without spin, then relaxed each glass's atoms and volume at 0 K. Springs kept the hot anions from pairing. So fast a quench leaves more disorder than a real glass has, and the composition may really crystallise or unmix.", "cell": "Number 6 of 6. One cell's values scatter about the glass's.", "atoms_in_the_cell": {"B": 2, "O": 67, "Si": 32}, "structure": {"method": "A learned potential's quench, last relaxed in r²SCAN+rVV10 by our DFT code.", "cubic_cell_side_angstrom": 11.247, "positions_angstrom": {"B": [[2.47, 9.9, 3.74], [11.08, 2.9, 4.9]], "O": [[2.93, 1.75, 3.29], [5.04, 3.12, 7.93], [2.65, 0.29, 1.01], [10.03, 2.66, 5.75], [2.16, 10.8, 7.66], [7.34, 5.83, 8.81], [5.04, 8.52, 4.29], [5.08, 7.36, 8.73], [3.15, 9.0, 0.23], [1.06, 2.34, 5.14], [7.45, 1.23, 3.59], [1.94, 4.06, 0.55], [11.18, 10.06, 8.61], [10.86, 3.71, 3.83], [10.06, 10.23, 6.3], [9.38, 1.35, 1.61], [0.57, 8.46, 11.17], [3.3, 6.58, 3.64], [8.16, 7.84, 2.0], [4.84, 9.2, 6.76], [2.96, 1.93, 8.97], [0.21, 4.9, 10.11], [2.53, 6.52, 10.87], [8.68, 3.56, 7.89], [1.27, 5.97, 7.98], [7.29, 6.8, 4.2], [3.0, 10.02, 5.0], [0.03, 3.6, 7.84], [7.24, 8.43, 9.59], [0.63, 1.6, 2.04], [6.27, 1.92, 5.87], [2.95, 8.99, 2.84], [0.8, 5.85, 2.93], [4.29, 5.15, 1.1], [1.32, 6.2, 5.39], [10.07, 1.2, 7.93], [1.12, 8.41, 6.82], [5.27, 1.89, 10.29], [9.91, 5.84, 8.27], [3.36, 7.0, 6.78], [3.6, 10.84, 9.78], [7.11, 11.05, 10.29], [1.53, 10.78, 3.31], [6.05, 6.5, 10.95], [2.56, 4.22, 4.1], [7.91, 10.45, 2.0], [5.36, 11.06, 4.7], [6.86, 1.47, 1.05], [2.11, 8.54, 9.13], [5.03, 7.52, 1.9], [10.33, 9.31, 1.86], [8.6, 10.33, 8.4], [8.09, 8.32, 6.24], [8.22, 5.65, 6.33], [4.51, 0.63, 7.4], [5.08, 10.89, 0.6], [9.06, 9.29, 4.06], [11.09, 2.42, 11.0], [11.13, 11.11, 0.16], [6.84, 5.56, 1.98], [9.28, 9.41, 10.76], [3.67, 2.49, 5.72], [3.82, 4.24, 9.98], [5.91, 6.81, 6.36], [10.64, 4.4, 1.29], [9.34, 5.71, 3.05], [7.7, 10.91, 5.69]], "Si": [[3.12, 5.03, 11.23], [0.06, 5.07, 8.53], [6.06, 0.72, 11.12], [4.79, 7.61, 7.17], [7.93, 6.44, 2.79], [6.46, 7.02, 9.51], [1.33, 9.46, 8.05], [8.49, 5.19, 7.86], [10.81, 1.28, 0.87], [10.68, 9.55, 0.3], [1.97, 0.79, 2.4], [7.92, 0.83, 2.09], [10.0, 10.83, 7.81], [5.55, 6.16, 1.18], [8.72, 9.67, 5.58], [3.58, 10.55, 0.12], [8.03, 9.81, 9.81], [2.08, 8.08, 10.69], [6.72, 0.68, 4.93], [2.56, 2.68, 4.57], [4.88, 2.07, 6.7], [0.37, 3.92, 0.11], [7.4, 6.92, 5.78], [4.59, 9.75, 5.25], [1.76, 6.91, 6.77], [10.0, 2.71, 7.37], [4.29, 2.83, 9.35], [10.72, 4.93, 2.8], [2.0, 5.71, 4.01], [4.09, 7.88, 3.15], [8.85, 9.22, 2.48], [3.27, 0.42, 8.44]]}}, "density": {"method": "The volume that VASP's r²SCAN+rVV10 gave after the learned potential's quench.", "known_error": "It was 4% from the measured density (root mean square) in 45 oxide glasses and dense films.", "g_per_cm3": 2.33}, "thermal_conductivity": {"method": "Calculated by the harmonic theory of Allen and Feldman, in r²SCAN+rVV10 without spin, by our plane-wave PAW DFT code. That relaxed the cell's atoms again at its volume, to 0.003 eV/Å, and found its force constants by perturbation theory, at 500 eV and Γ. They were interpolated to 4×4×4 wavevectors, with the long-ranged forces of the Born charges. A mode's diffusivity sums its couplings to the others by the heat flux, and we gave that sum's delta function a Gaussian's standard deviation of 1.5 meV, which is four spacings of the lower half of the modes. The modes have Bose–Einstein statistics, and the structure is frozen at every temperature. Anharmonicity, the long free paths of sound waves, any electrons' heat and a film's interfaces are left out.", "known_error": "It usually reads low, and it failed its check on films. For about 55 bulk oxide glasses at room temperature, it gave a median 0.8 of the measured value, and 0.65 to 1.1 for eight in ten. About a quarter of those were measured as diffusivities, which we multiplied by our own heat capacities. For 19 oxide and nitride films the median was 0.8 too, but that range was 0.5 to 1.6, and it predicted the changes between one laboratory's films no better than assuming none. In–Zn and In–Ga–Zn oxides read 0.45 to 0.75, and no oxide of Hf or Zr could be checked. Other temperatures are nearly unchecked, and the cold values can be much lower still, as Si₃N₄'s was at 100 K.", "at_300_k_w_per_m_k": 1.06, "along_x_y_and_z_at_300_k_w_per_m_k": [1.09, 1.04, 1.05], "by_temperature_w_per_m_k": {"100 K": 0.521, "150 K": 0.73, "200 K": 0.875, "250 K": 0.981, "300 K": 1.06, "400 K": 1.17, "500 K": 1.24, "600 K": 1.29}}, "dielectric_response": {"method": "Perturbation theory in r²SCAN+rVV10 by our DFT code, on a shifted 2×2×2 mesh, with the ions' part from the harmonic modes at Γ. One soft mode can dominate that part in a cell.", "known_error": "These weren't themselves checked against measurements. In 356 oxide cells both constants were a median 2% above those of a method in VASP, whose static constant erred by about 25% against measured oxides. That one was 1.6 to 1.8 times too high for five of nine films with much La or Zr, and only 0.4 to 0.6 of the four highest measured constants, those of Nb₂O₅, SrTa₂O₆, LaLuO₃ and a bismuth borate.", "electronic_dielectric_constant": 2.21, "static_dielectric_constant": 3.96, "mean_born_charges_e": {"B": 2.16, "O": -1.62, "Si": 3.26}}, "run_times": ["r²SCAN+rVV10 relaxation, perturbation theory with a field and Allen–Feldman sums in our DFT code (101 atoms): 395 s on 16 vCPUs (AMD EPYC)."]}